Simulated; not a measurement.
{"formula": "Nb4NiBi2", "space_group": "I4/mcm", "property": "plasma frequency and Fermi velocity", "method": {"name": "r²SCAN", "program": "The DFT code and BoltzTraP2 26.3.1", "known_error": "In our tests on 28 metals, its plasma frequencies missed the measured ones by 13% in the median and were mostly too high, most of all in the magnets Fe and FeSn, at 1.7 and 2.6 times the measured."}, "notes": ["BoltzTraP2 interpolated the bands from 3458 irreducible k-points. The sums over the Fermi surface are at 300 K, without spin–orbit coupling. The plasma frequency is Drude's, unscreened. All electrons are taken to have one mean free path λ, which isn't calculated. Correlations that make electrons heavier are left out."], "values": {"plasma_frequency_eV": 2.68, "rms_fermi_velocity_1e5_m_per_s": 2.49, "resistivity_times_mean_free_path_1e-16_ohm_m2": 18.2, "lowest_plasma_frequency_eV": 2.09, "highest_plasma_frequency_eV": 3.59, "resistivity_times_mean_free_path_along_best_axis_1e-16_ohm_m2": 10.7, "resistivity_times_mean_free_path_along_worst_axis_1e-16_ohm_m2": 27.9}, "structure": {"cell": {"a": 10.749, "c": 4.817}, "sites": [["Nb", "16k", 0.0828, 0.1987, 0], ["Ni", "4a", 0, 0, 0.25], ["Bi", "8h", 0.1403, 0.6403, 0]], "relaxed_in": "r²SCAN", "starting_structure": "a calculated one, made by putting other elements into a structure from the Materials Project or the Crystallography Open Database and relaxing it with the learned potential PET-OMat"}, "ground_state": {"method": "r²SCAN", "program": "dft", "energy_above_hull_meV_per_atom": 28, "magnetic_order": "none"}, "notes_on_the_results": {"notes": ["The plasma frequency is 2.09 eV in the ab plane and 3.59 along c, with a root mean square of 2.68. On their own k-mesh, these sums have 0.88 states per eV and atom at the Fermi level.", "The resistivity times λ is 27.9 × 10⁻¹⁶ Ω m² in the ab plane and 10.7 along c, with a harmonic mean of 18.2."]}, "run_times": {"this_property": ["r²SCAN single point with band energies, 15 runs (14 atoms, 160 k-points): from 12 s (bands at 42 k-points) to 55 s (bands at 864 k-points) on 16 vCPUs (AMD EPYC), summing to 9.5 min.", "BoltzTraP2, band interpolation and Boltzmann transport, 5 runs (14 atoms, 9 bands): from 4 s (42 irreducible k-points) to 16 s (1,292 irreducible k-points) on 4 vCPUs (AMD EPYC), summing to 36 s.", "BoltzTraP2, band interpolation and Boltzmann transport (14 atoms, 9 bands, 3,458 irreducible k-points): 3.4 min on 32 vCPUs (AMD EPYC).", "Together these used 4.4 vCPU-hours."]}}